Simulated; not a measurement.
{"fragment": "Al(CH3CH(CH2)CH3)2(Me-amd)", "formula": "AlC12H27N2", "abbreviations": {"CH3CH(CH2)CH3": "isobutyl, C4H9", "Me-amd": "N,N'-dimethylacetamidinate, C4H9N2"}, "face": "η₂-CuAl(001)", "about": "Part of a network of reactions for the thermal atomic layer deposition of CuAl on itself. The slab was cut from the crystal at rev-vdW-DF2's lattice (a = 12.064, b = 4.085, c = 6.914 Å), and is 11.3 Å thick, with its lowest 70% of atoms held and Al and Cu outermost. That cell is monoclinic, with β = 124.9°. In rev-vdW-DF2 it had the lowest surface energy of 43 endings of 6 low-index faces that aren't polar, each in its smallest cell, at chemical potentials midway between those of the film's equilibria with its two neighbouring solids. In rev-vdW-DF2's tests of this slab with Cl, CO and an adatom, a finer k-mesh than the energies' moved an energy of adsorption by up to 0.02 eV (1.6%), a wider cell (where the site was the same) by 0.01 eV (1.1%), and more held layers by 0.05 eV (3.6%), where the percentages are of those energies' mean size. The film is taken to be this form of the crystal, though it may grow in another, or be amorphous.", "method": "Plane-wave PAW DFT. rev-vdW-DF2 made the structures and vibrations, from starts that learned potentials proposed, and r²SCAN+rVV10, optB88-vdW and RPBE are single points on those structures. optB88-vdW is close kin to rev-vdW-DF2, so their agreement shows little, and RPBE has no dispersion, so it binds large fragments too weakly. A star marks what is adsorbed. Each fragment is alone in its cell on a clean face, where a film that grows is crowded and rough. Energies are electronic, with no zero-point energy unless they say so. The slab is Al72Cu66, with its lowest 96 atoms held, in a cell of 1.48 nm² by 32.5 Å, with a dipole correction. Its k-mesh is 2×2 shifted for structures and 3×3 shifted for energies, which are extrapolated from a Gaussian smearing of 0.2 eV. Each energy had a search for lower electronic states. rev-vdW-DF2's also tested for a magnet, and the other methods have spin only where it found one. Free molecules and solids were relaxed in rev-vdW-DF2 too, in cells and meshes of their own, and each method has one cutoff for them and the slab. Atoms count as bonded within 1.22 times the sum of their covalent radii plus 0.1 Å, and hollows of different stacking aren't told apart. Wavenumbers are with the slab held still, so by the reduced mass the stretch of a bond to one of its atoms is too low, by up to about half where that atom is much the lighter.", "search": "The learned potential PET-MAD relaxed 112 starts, which were made by docking it at random sites. It then tried 96 changes to the lowest. Another learned potential relaxed 144 more starts. DFT relaxed 4 of the proposed structures.", "known_errors": ["Against 9 binding energies of H, O and small molecules on Ru, Rh and Ir, derived from measurements, the mean absolute error was 0.33 eV (29% of the mean size) in rev-vdW-DF2, 0.49 (43%) in r²SCAN+rVV10, 0.33 (29%) in optB88-vdW and 0.29 (25%) in RPBE. In rev-vdW-DF2, all of them were too strong. RPBE's error is mostly that of NH₃ and two alkanes, which it binds too weakly or not at all. In rev-vdW-DF2, 7 differences between them of over 0.2 eV (0.61 on average) were 25% off, and 100% had the right sign. So rev-vdW-DF2 missed our pass mark (0.2 eV and 25%, with differences under 50% off and 85% right in sign). Trends between faces are barely tested. No measured case had a halogen, a precursor or a large ligand, or was on Mo or a compound.", "In all 26 whole reactions that were checked against tabulated enthalpies (of metal halides, carbonyls and RuO₄), all four methods put the way from the gaseous precursor to the film too far uphill, by a mean 1.6 to 1.9 eV a molecule (47% to 57% of the mean size). Their spread doesn't show this error, and how it's shared among the steps is unknown.", "A random 75 early fragments were searched again, about three times as hard and from another seed. In rev-vdW-DF2 that found a state over 0.1 eV lower (3% of a mean formation energy) in 6 of them, by at most 0.8 eV. The larger ones among them had had about 50 to 65 starts on PET-MAD, where later ones have 112."], "first_starts_that_became_something_else_on_PET-MAD": {"Al(CH3CH(CH2)CH3)(Me-amd)* + CH3CH(CH2)CH3*": 12, "Al(CH3CH(CH2)CH3)2* + Me-amd*": 1}, "adsorption_energy_eV": {"reaction": "Al(CH3CH(CH2)CH3)2(Me-amd)(g) → Al(CH3CH(CH2)CH3)2(Me-amd)*", "rev-vdW-DF2": -2.01, "r²SCAN+rVV10": -2.09, "optB88-vdW": -2.27, "RPBE": 0.16, "range": "2.43 eV, 149% of their mean size (0.26 eV without RPBE)", "signs": "differ, but only by RPBE's"}, "formation_energy_eV": {"reaction": "Al(solid) + 12 CH4(g) + 2 NH3(g) → Al(CH3CH(CH2)CH3)2(Me-amd)* + 13.5 H2(g)", "rev-vdW-DF2": 6.43, "r²SCAN+rVV10": 7.55, "optB88-vdW": 5.83, "RPBE": 10.99, "range": "5.16 eV, 67% of their mean size (1.72 eV without RPBE)", "signs": "agree"}, "desorption": {"about": "Whole, by detailed balance with an ideal gas, assuming that every collision sticks with no barrier, on 15 sites a nm². It may react sooner. The adsorbate's atoms vibrate harmonically on a rigid slab, with imaginary modes and those under 50 cm⁻¹ raised to that, which understates the entropy of what is loosely bound.", "°C": [200, 300, 400], "rev-vdW-DF2_zero_point_change_on_adsorbing_eV": 0.01, "free_energy_of_adsorption_at_10_Pa_eV": {"rev-vdW-DF2": [-0.25, 0.12, 0.49], "r²SCAN+rVV10": [-0.33, 0.04, 0.41], "optB88-vdW": [-0.51, -0.13, 0.23]}, "log10_rate_constant_per_s": {"rev-vdW-DF2": [1.1, 4.8, 7.3], "r²SCAN+rVV10": [0.2, 4.1, 6.7], "optB88-vdW": [-1.7, 2.5, 5.4], "range": [2.8, 2.3, 1.9]}, "unbound_at_this_structure_or_too_weakly_bound_for_a_rate_in": ["RPBE"]}, "in_rev-vdW-DF2": {"bonded": "N to 1 Al (×2); C to 1 Al", "bonds_to_the_slab_Å": {"N32–Al(s)": [2.01], "C33–Al(s)": [2.07], "N38–Al(s)": [2.0]}, "own_bonds_Å": {"Al1–C2": 2.01, "C2–C5": 1.54, "C5–C7": 1.53, "C5–C11": 1.53, "Al1–C15": 2.01, "C15–C18": 1.54, "C18–C20": 1.53, "C18–C24": 1.53, "Al1–N32": 1.99, "C28–N32": 1.48, "Al1–C33": 2.5, "N32–C33": 1.55, "C33–C34": 1.53, "Al1–N38": 2.01, "C33–N38": 1.55, "N38–C39": 1.48}, "bader_charge_e": -1.67, "bader_charges_e": {"Al1": 2.3, "C2": -0.66, "C5": 0.09, "C7": 0.02, "C11": 0.02, "C15": -0.64, "C18": 0.09, "C20": 0.03, "C24": 0.02, "C28": 0.29, "N32": -1.46, "C33": -0.1, "C34": -0.0, "N38": -1.44, "C39": 0.29}, "work_function_eV": {"clean": 4.1, "with_it": 3.91}, "largest_move_of_a_slab_atom_Å": 0.4, "wavenumbers_cm-1": "40 46 46 74 81 92 97 106 113 115 129 150 175 199 214 224 228 243 247 265 270 281 286 293 314 321 327 342 350 369 375 388 401 416 431 491 507 523 584 598 615 645 664 696 748 799 812 879 898 929 932 944 947 973 981 1003 1006 1029 1049 1050 1057 1064 1101 1104 1130 1139 1148 1154 1156 1170 1187 1197 1235 1257 1299 1310 1341 1346 1348 1359 1365 1373 1386 1392 1395 1418 1421 1422 1427 1432 1437 1439 1442 1443 1444 1452 1453 1459 1462 2677 2848 2854 2876 2877 2887 2892 2908 2921 2922 2926 2930 2937 2959 2961 2968 2978 2981 2982 2988 2993 2999 3000 3000 3005 3008 3009", "poses_and_their_eV_above_it_on_the_structures_mesh": [["N to 1 Al (×2); C to 1 Al", 0.0], ["Al to 2 Al and 1 Cu; C to 1 Al; N to 1 Al (×2)", 0.09], ["N to 1 Al (×2); C to 1 Al", 0.1]], "structure_Å": "Al1 0.00 0.00 3.09; C2 1.88 0.72 3.01; H3 1.96 1.56 2.29; H4 1.91 1.22 4.01; C5 3.14 -0.14 2.89; H6 3.28 -0.36 1.80; C7 3.06 -1.49 3.60; H8 2.93 -1.35 4.69; H9 3.97 -2.08 3.45; H10 2.21 -2.09 3.23; C11 4.40 0.63 3.32; H12 5.32 0.05 3.12; H13 4.48 1.59 2.78; H14 4.36 0.86 4.39; C15 -0.51 0.10 5.03; H16 -0.58 1.20 5.16; H17 -1.52 -0.26 5.27; C18 0.45 -0.44 6.11; H19 1.48 -0.13 5.86; C20 0.12 0.15 7.49; H21 -0.91 -0.12 7.79; H22 0.18 1.25 7.47; H23 0.81 -0.22 8.26; C24 0.42 -1.96 6.18; H25 0.71 -2.43 5.22; H26 1.09 -2.35 6.96; H27 -0.60 -2.32 6.42; C28 -0.96 -2.79 2.79; H29 -1.29 -2.64 3.83; H30 -1.70 -3.45 2.28; H31 0.00 -3.32 2.80; N32 -0.79 -1.51 2.05; C33 -2.09 -0.67 1.90; C34 -3.14 -1.02 2.97; H35 -2.80 -0.92 4.01; H36 -3.49 -2.05 2.81; H37 -4.02 -0.38 2.83; N38 -1.54 0.77 2.05; C39 -2.41 1.70 2.80; H40 -1.93 2.69 2.82; H41 -3.39 1.82 2.30; H42 -2.59 1.38 3.84; Al(s) 0.10 -1.89 0.29; Al(s) -3.09 -1.01 0.11; Al(s) -1.09 1.62 0.29"}, "doubts": ["Some of these results are doubtful; see the notes after them."], "notes_on_the_results": {"doubts": ["In DFT 1 of its 4 starts didn't stay whole, and the lowest of those became Al(CH3CH(CH2)CH3)2* + Me-amd*, so this minimum may be a high and short-lived one, whose energy is no guide to how strongly the face binds it."]}, "run_times": ["a search for a fragment's poses with the learned potential PET-MAD (180 atoms): 3,306 s on 16 vCPUs (Intel Xeon).", "relaxations with a learned potential, and not DFT (180 atoms): 32 s on one shared H100.", "rev-vdW-DF2 relaxation of a slab, 5 runs (138 to 180 atoms): 83 to 1,786 s each on 16 vCPUs (AMD EPYC, Intel Xeon).", "rev-vdW-DF2 single point on a slab, with a search for lower electronic states, 3 runs (138 to 180 atoms): 90 to 962 s each on 16 vCPUs (AMD EPYC).", "r²SCAN+rVV10 single point on a slab, with a search for lower electronic states, 2 runs (138 to 180 atoms): 339 to 664 s each on 16 vCPUs (AMD EPYC, Intel Xeon).", "optB88-vdW single point on a slab, with a search for lower electronic states, 2 runs (138 to 180 atoms): 143 to 152 s each on 16 vCPUs (AMD EPYC).", "RPBE single point on a slab, with a search for lower electronic states, 2 runs (138 to 180 atoms): 117 to 294 s each on 16 vCPUs (AMD EPYC, Intel Xeon).", "a run of the DFT code that needed more memory (180 atoms): 1,646 s on 16 vCPUs (Intel Xeon).", "rev-vdW-DF2 single point on a slab, with a search for lower electronic states (180 atoms): 369 s on 32 vCPUs (AMD EPYC).", "rev-vdW-DF2 force constants of an adsorbate by finite differences in the DFT code, 7 runs (180 atoms): 1,282 to 2,897 s each on 16 vCPUs (AMD EPYC, Intel Xeon)."]}